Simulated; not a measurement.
{"formula": "Sc2TaRh3", "space_group": "Cmmm", "property": "Bader charges", "method": {"name": "r²SCAN, with Bader's analysis of the density", "program": "our DFT code", "known_error": "In our tests on over 100 crystals, our DFT code's and VASP's mean charges of an element differed by 0.01 e in the median, and by about 0.3 e at most, in perchlorates, where our DFT code's match a calculation with all the electrons."}, "notes": ["Sites are numbered by element in the order of the structure's list, and are given only where an element's atoms differ by 0.05 e or more.", "A Bader charge is not an oxidation state: in a salt it's usually smaller, and in an alloy it also counts how the atoms share the space.", "Our own script averages the atoms' charges, and gives any maximum of the density on a bond between two like atoms of a non-metal or metalloid to those atoms.", "Electrons between the atoms, as in an electride, count as an atom's unless the density has a maximum there.", "The values leave out spin–orbit coupling."], "values": {"mean_charges_e": {"Sc": 1.58, "Ta": 1.3, "Rh": -1.48}, "charges_of_unlike_sites_e": {"Rh1": -1.34, "Rh2": -1.55}, "mean_basin_volumes_Å3": {"Sc": 10.2, "Ta": 13.9, "Rh": 21.5}}, "structure": {"cell": {"a": 4.617, "b": 13.945, "c": 3.069}, "sites": [["Sc", "4i", 0, 0.3318, 0], ["Ta", "2a", 0, 0, 0], ["Rh", "2c", 0.5, 0, 0.5], ["Rh", "4j", 0, 0.1573, 0.5]], "relaxed_in": "r²SCAN", "starting_structure": "a calculated one from the Alexandria database"}, "ground_state": {"method": "r²SCAN", "program": "our DFT code", "energy_above_hull_meV_per_atom": 73, "magnetic_order": "none"}, "repeats": [{"of": "Bader's analysis", "report": ["The program critic2 divided VASP's r²SCAN density of our DFT code's structure among the atoms by Bader's method.", "Bader charges, in e, as each element's mean: Sc +1.55, Ta +1.26 and Rh −1.45.", "Where an element's atoms differ, their charges by site are: Rh1 −1.32 and Rh2 −1.52."]}], "run_times": {"this_property": ["Our DFT code, r²SCAN single point with Bader charges (6 atoms, 864 k-points): 28 s on 4 vCPUs (AMD EPYC)."]}}